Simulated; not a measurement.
{"title": "First ligand exchange, on TiN(111), with a full layer of NH in the places of the next N: WF₆ binds at N–H and loses F as HF", "sort": "first ligand exchange", "process": "Steps of this sort occur in a precursor's half-cycle of atomic layer deposition. These molecules and this surface are one of many combinations that were calculated for comparison, and need not be a working process.", "equation": "N–H* + WF₆ → N–WF₅* + HF", "notation": "A star marks what is bound to the surface.", "surface": "TiN(111), with a full layer of NH in the places of the next N", "molecules": ["WF₆, tungsten hexafluoride", "HF, hydrogen fluoride"], "series": [{"series": "on several surfaces: WF₆ binds at X–H and loses F as HF", "what_changes": "the surface", "here": "TiN(111), with a full layer of NH in the places of the next N"}], "method": {"slab": "The slab was cut from the bulk crystal, with 7 atomic layers, of which 4 are Ti. The lowest 3 are held at the bulk's places. A held layer of O covers its back. The cell has r²SCAN+rVV10's own lattice constants. The full, ordered layer is an idealised ending. For this record DFT relaxed all but the 48 held atoms of the slab's 120 (Ti₄₈N₄₈H₁₂O₁₂), in a periodic cell of 10.35 by 10.35 Å at 120° (0.93 nm²) that is 27.5 Å high.", "dft": "Plane-wave PAW DFT in our DFT code, with a cutoff of 570 eV (around which the plane waves fade out), a 3×3 mesh of k-points shifted from Γ by 0.5 and 0.5 of a step, Gaussian smearing of 0.2 eV and a dipole correction. Each gas is one molecule in a box, at the same cutoff. Structures were converged on r²SCAN+rVV10's own forces, to 0.03 eV/Å unless a doubt says otherwise, by our optimiser, in which a learned potential only chooses the next point. Each energy is then a single point with a search for lower electronic states, magnetic ones included. The values in rev-vdW-DF2 and RPBE are such single points on r²SCAN+rVV10's structures, and not those methods' own minima or saddles. RPBE has no dispersion term, so can put a state that dispersion binds, as it does a large adsorbed molecule, far too high.", "search": "Paths were searched with the potential PET-MAD (PET-MAD-S 1.6, learned from r²SCAN without spin), with D3(BJ) added. From 8 choices of reacting atoms it relaxed 195 poses with the bonds half made, tried to climb from 32 of them to saddles, and drove the bonds from 20 other starts, and found 17 paths, repeats included. The choices were of these sorts: at an NH bonded to three Ti, with that group's own hydrogen; at an NH bonded to three Ti, with the proton of a neighbour, an NH bonded to three Ti; at an NH bonded to three Ti, with that group's own hydrogen, from a start that also touches an NH bonded to three Ti. A second learned potential made 161 further searches for saddles and relaxed 200 poses of the adsorbed gas. 8 of the lowest paths were then tried in DFT. The record gives one that runs downhill from the gas if there is one, and otherwise the lowest, preferring those without side reactions. Each saddle has a negative curvature in DFT, and was followed down on both sides. A lower path, or another reaction altogether, may exist. Any barrier between the gas and the path's start wasn't searched for in DFT.", "zero_point_terms": "They are harmonic, from the vibrations of 16 atoms at and around the reacting bonds, with all the others held. Each is for r²SCAN+rVV10's own states, and needn't suit a method whose value is between others.", "warnings": "The optimiser's points go through the program's interface for dynamics, which can warn of a trajectory's energy whenever the search jumps to an unrelated structure. A real change of electronic state at a given structure shows against its single point, and is then listed as a doubt."}, "known_errors": ["This sort of step missed our check against measurements. Against 4 measured apparent activation energies, of silanes with silica's OH and of water with Al–CH₃, with zero-point terms added, r²SCAN+rVV10 was off by 0.27 eV on average (31% of their mean size), and too low in 2. On the same structures the error was 0.26 eV (30%) in HSE06-D3(BJ), 0.28 eV (33%) in rev-vdW-DF2, 0.48 eV (56%) in RPBE. Of 5 differences over 0.3 eV between those cases, r²SCAN+rVV10 had the right sign in 3, and was off by 0.45 eV (55%) on average. One reference was measured in supercritical CO₂, and one is our slope through two measured rates. No barrier of a metal precursor, or on a nitride, was checked. As a rough test of energies, one molecule's ligand exchanges in r²SCAN+rVV10 released this share of a whole cycle's measured heat, which includes the film's condensation: 72% for Al₂O₃.", "In 97 random steps of this kind, searched with one potential, a second search with twice the tries found a path more than 0.1 eV lower, or one with no barrier, in 16, where barriers averaged 0.9 eV. Three slower ones hadn't ended, and neither search can find a mechanism that wasn't among its routes.", "On our structures, mostly of non-metals, VASP's single points repeated 133 of r²SCAN+rVV10's barriers to 0.008 eV on average (1% of their mean size), and 159 reaction energies to 0.012 eV (1%). A finer k-mesh moved such values by under 0.01 eV on average (under 1%), and by 0.17 eV at most.", "Energies are electronic ones, extrapolated to no smearing, with no zero-point, thermal or entropy terms and no spin–orbit coupling. They hold for this slab and coverage, and the slab's size wasn't varied for this case."], "doubts": ["Some of these results are doubtful; see the notes after them."], "reacting_bonds": {"site_and_mechanism": "at an NH bonded to three Ti, with the proton of a neighbour, an NH bonded to three Ti", "bonds_to_form": ["H104–F123", "W121–N97"], "bonds_to_break": ["N103–H104"], "pairs_that_the_search_drew_together": ["H98–N103"], "bonds_free_to_break_or_stay": ["W121–F123", "N97–H98"]}, "outcome": "One saddle was found on the path. The path's largest rise is from the adsorbed complex to the products apart.", "values": [{"quantity": "barrier"}, {"quantity": "saddle's energy from the gas"}, {"quantity": "reverse barrier"}, {"quantity": "largest rise", "definition": "Each method's own largest rise from one state to a later one, between the reactants and the products, among the states that it calculated. In r²SCAN+rVV10 it's from the adsorbed complex to the products apart.", "eV": {"r²SCAN+rVV10": 2.06, "rev-vdW-DF2": 1.98, "RPBE": 2.31}, "agreement": "The slab's 2 methods with dispersion span 0.08 eV, or 4% of r²SCAN+rVV10's value.", "zero_point_term_to_add_eV": {"r²SCAN+rVV10": -0.08}}, {"quantity": "adsorption energy", "definition": "The energy of the adsorbed complex less that of the reactants apart. It's negative where the gas binds, before it reacts. Only places near the reacting sites were searched.", "eV": {"r²SCAN+rVV10": -1.23, "rev-vdW-DF2": -0.98, "RPBE": -0.53}, "agreement": "The slab's 2 methods with dispersion agree on the sign, and span 0.25 eV, or 20% of r²SCAN+rVV10's value. RPBE, without dispersion, has the same sign as r²SCAN+rVV10.", "zero_point_term_to_add_eV": {"r²SCAN+rVV10": -0.03}}, {"quantity": "reaction energy", "definition": "The energy of the products apart less that of the reactants apart. It's negative where the step releases energy. The surface after was relaxed from this path's end, and may not be in its lowest form.", "eV": {"r²SCAN+rVV10": 0.82, "rev-vdW-DF2": 1.0, "RPBE": 1.64}, "agreement": "The slab's 2 methods with dispersion agree on the sign, and span 0.18 eV, or 22% of r²SCAN+rVV10's value. RPBE, without dispersion, has the same sign as r²SCAN+rVV10.", "zero_point_term_to_add_eV": {"r²SCAN+rVV10": -0.11}}, {"quantity": "reaction energy to the lowest product found", "definition": "The same equation's energy, to the lowest product of a separate search over sites and conformers, which a learned potential proposed and DFT relaxed. No path to that product was calculated. This case's series take this value. Its route or site, before it relaxed: at an NH bonded to three Ti, with the proton of a neighbour, an NH bonded to three Ti. In it N97 is bonded to W121, Ti83, Ti79 and Ti82; H98 is bonded to N103; N103 is bonded to H98, Ti84, Ti73 and Ti82; W121 is bonded to N97, F124, F127, F126, F125 and F122.", "eV": {"r²SCAN+rVV10": -0.74, "rev-vdW-DF2": -0.6, "RPBE": 0.19}, "agreement": "The slab's 2 methods with dispersion agree on the sign, and span 0.14 eV, or 19% of r²SCAN+rVV10's value. RPBE, without dispersion, has the opposite sign to r²SCAN+rVV10."}, {"quantity": "reaction energy before anything leaves", "definition": "The energy of the path's end less that of the reactants apart.", "eV": {"r²SCAN+rVV10": 0.23, "rev-vdW-DF2": 0.37, "RPBE": 1.35}, "agreement": "The slab's 2 methods with dispersion agree on the sign, and span 0.14 eV, or 61% of r²SCAN+rVV10's value. RPBE, without dispersion, has the same sign as r²SCAN+rVV10.", "zero_point_term_to_add_eV": {"r²SCAN+rVV10": -0.03}}, {"quantity": "desorption energy of what leaves", "definition": "The energy of the products apart less that of the path's end. It includes the surface's relaxation afterwards, and no barrier to it was searched for.", "eV": {"r²SCAN+rVV10": 0.59, "rev-vdW-DF2": 0.63, "RPBE": 0.29}, "agreement": "The slab's 2 methods with dispersion agree on the sign, and span 0.04 eV, or 7% of r²SCAN+rVV10's value. RPBE, without dispersion, has the same sign as r²SCAN+rVV10.", "zero_point_term_to_add_eV": {"r²SCAN+rVV10": -0.07}}], "states": {"about": "All of these are r²SCAN+rVV10's, unless a key names another method. An atom's number is its place in the cell, and a bonded neighbour is any atom within about 1.3 times the sum of the covalent radii, which at a saddle can be a mere contact. Energies count from the surface before the step, with any arriving gas far away. An imaginary wavenumber is from DFT's curvature along a direction that the optimiser's model gave, so its size is a lower limit. Stiff vibrations are the harmonic ones above 1300 cm⁻¹, of the atoms around the reacting bonds alone. Atoms' moments are Hirshfeld's. Where a molecule has no bound empty level, its LUMO is a state of its box. The dipole is the whole cell's, and is positive where its positive end is on top.", "in_order": [{"state": "the surface before the step", "is": "a minimum", "lengths_Å": {"N103–H104": 1.01, "H98–N103": 3.16, "N97–H98": 1.01}, "stiff_vibrations_per_cm": [3510, 3512], "bonded_neighbours_Å": {"N97": "H98 1.01, Ti82 2.03, Ti79 2.03, Ti83 2.03", "H98": "N97 1.01", "N103": "H104 1.01, Ti82 2.03, Ti84 2.03, Ti73 2.03", "H104": "N103 1.01"}, "bader_charges_e": {"N97": -1.45, "H98": 0.35, "N103": -1.45, "H104": 0.35}, "work_function_eV": 2.49, "dipole_e_Å": 1.76}, {"state": "the arriving gas", "is": "a molecule of WF₆", "lengths_Å": {"W121–F123": 1.84}, "bonded_neighbours_Å": {"W121": "F127 1.84, F126 1.84, F125 1.84, F122 1.84, F123 1.84, F124 1.84", "F123": "W121 1.84"}, "bader_charges_e": {"W121": 3.51, "F123": -0.58}, "homo_lumo_gap_eV": {"r²SCAN+rVV10": 5.94}}, {"state": "the adsorbed complex", "is": "a minimum off the path, the lowest that was found with the gas whole, which may lie at another site", "energy_eV": -1.23, "lengths_Å": {"W121–F123": 1.9, "F123–H92": 2.26, "F127–H96": 2.27}, "stiff_vibrations_per_cm": [3495, 3497], "bonded_neighbours_Å": {"H92": "N91 1.02", "H96": "N95 1.02", "W121": "F126 1.85, F122 1.85, F124 1.86, F125 1.90, F123 1.90, F127 1.91", "F123": "W121 1.90", "F127": "W121 1.91"}, "bader_charges_e": {"H92": 0.42, "H96": 0.42, "W121": 3.23, "F123": -0.68, "F127": -0.69, "sum over the atoms from the gas": -0.67}, "moments_muB": {"cell": 0.69, "H92": 0.0, "H96": 0.0, "W121": 0.53, "F123": 0.02, "F127": 0.03}, "work_function_eV": 5.03, "dipole_e_Å": 0.45}, {"state": "the path's start", "is": "a minimum", "energy_eV": -0.48, "lengths_Å": {"H104–F123": 1.95, "W121–N97": 2.06, "N103–H104": 1.02, "H98–N103": 2.34, "W121–F123": 1.93, "N97–H98": 1.04}, "other_bonds_since_the_reactants": "Ti83–H98 formed"}, {"state": "the saddle", "is": "a saddle", "energy_eV": 0.42, "lengths_Å": {"H104–F123": 1.0, "W121–N97": 1.98, "N103–H104": 1.51, "H98–N103": 2.3, "W121–F123": 2.83, "N97–H98": 1.04}, "angles_deg": {"N103–H104–F123": 172, "W121–F123–H104": 105, "F123–W121–N97": 78, "H98–N97–W121": 98}, "imaginary_wavenumber_per_cm": 80, "stiff_vibrations_per_cm": [2476, 3083], "bonded_neighbours_Å": {"N97": "H98 1.04, W121 1.98, Ti79 2.26, Ti82 2.28, Ti83 2.39", "H98": "N97 1.04", "N103": "Ti73 1.91, Ti84 1.93, Ti82 1.98", "H104": "F123 1.00", "W121": "F124 1.86, F126 1.87, F127 1.88, F125 1.89, F122 1.90, N97 1.98", "F123": "H104 1.00"}, "bader_charges_e": {"N97": -1.51, "H98": 0.4, "N103": -1.49, "H104": 0.69, "W121": 3.22, "F123": -0.76}, "work_function_eV": 5.07, "dipole_e_Å": 0.43}, {"state": "the path's end", "is": "a minimum", "energy_eV": 0.23, "lengths_Å": {"H104–F123": 0.97, "W121–N97": 1.99, "N103–H104": 1.63, "H98–N103": 1.97, "W121–F123": 4.4, "N97–H98": 1.06}, "stiff_vibrations_per_cm": [2849, 3008], "bonded_neighbours_Å": {"N97": "H98 1.06, W121 1.99, Ti83 2.27, Ti79 2.31, Ti82 2.36", "H98": "N97 1.06, Ti82 2.02", "N103": "Ti73 1.92, Ti84 1.93, Ti82 1.99", "H104": "F123 0.97", "W121": "F122 1.87, F126 1.87, F124 1.87, F125 1.88, F127 1.88, N97 1.99", "F123": "H104 0.97"}, "bader_charges_e": {"N97": -1.51, "H98": 0.38, "N103": -1.48, "H104": 0.7, "W121": 3.2, "F123": -0.77}, "moments_muB": {"cell": 0.35, "N97": 0.0, "H98": 0.0, "N103": 0.0, "H104": 0.0, "W121": 0.28, "F123": 0.0}, "work_function_eV": 5.36, "dipole_e_Å": 0.28, "other_bonds_since_the_reactants": "Ti82–H98 formed"}, {"state": "the surface after the step", "is": "a minimum", "lengths_Å": {"W121–N97": 2.07, "H98–N103": 2.04, "N97–H98": 1.05}, "stiff_vibrations_per_cm": [3004], "bonded_neighbours_Å": {"N97": "H98 1.05, W121 2.07, Ti83 2.22, Ti79 2.23, Ti82 2.35", "H98": "N97 1.05, Ti82 2.05", "N103": "Ti73 1.89, Ti84 1.90, Ti82 1.96", "W121": "F126 1.88, F124 1.89, F125 1.89, F127 1.89, F122 1.90, N97 2.07"}, "bader_charges_e": {"N97": -1.53, "H98": 0.37, "N103": -1.41, "W121": 3.09}, "moments_muB": {"cell": 0.75, "N97": 0.0, "H98": 0.01, "N103": 0.0, "W121": 0.59}, "work_function_eV": 5.13, "dipole_e_Å": 0.4, "other_bonds_since_the_reactants": "Ti82–H98 formed"}, {"state": "the leaving gas", "is": "a molecule of HF", "lengths_Å": {"H104–F123": 0.92}, "stiff_vibrations_per_cm": [4092], "bonded_neighbours_Å": {"H104": "F123 0.92", "F123": "H104 0.92"}, "bader_charges_e": {"H104": 0.72, "F123": -0.72}, "homo_lumo_gap_eV": {"r²SCAN+rVV10": 9.74}}]}, "structures": {"about": "Positions in Å of the reacting groups and the atoms that hold them, with the vacuum along +z. The slab is periodic in its plane, so two bonded atoms may be printed a cell apart. The minima and saddles are r²SCAN+rVV10's.", "the path's start": "Ti73 6.04 7.47 14.30; Ti79 0.86 7.47 14.31; Ti82 3.45 5.92 14.26; Ti83 3.45 9.02 14.22; Ti84 6.03 4.49 14.30; N97 2.60 7.43 15.69; H98 3.61 7.66 15.81; N103 5.17 5.98 15.34; H104 5.06 5.96 16.36; W121 2.30 7.40 17.73; F122 0.38 7.47 17.69; F123 3.80 6.20 17.83; F124 2.30 7.40 19.58; F125 3.89 8.48 17.81; F126 1.62 5.60 17.69; F127 1.76 9.24 17.74", "the saddle": "Ti73 6.01 7.42 14.36; Ti79 0.86 7.46 14.32; Ti82 3.47 5.91 14.27; Ti83 3.46 9.04 14.22; Ti84 6.01 4.52 14.36; N97 2.60 7.41 15.75; H98 3.62 7.61 15.82; N103 5.17 5.98 15.30; H104 4.73 5.76 16.73; W121 2.16 7.48 17.68; F122 0.27 7.52 17.80; F123 4.31 5.64 17.62; F124 2.46 7.21 19.50; F125 3.90 8.21 17.82; F126 1.74 5.66 17.67; F127 1.74 9.31 17.80", "the path's end": "Ti73 6.01 7.43 14.35; Ti79 0.86 7.46 14.31; Ti82 3.48 5.91 14.23; Ti83 3.45 9.02 14.28; Ti84 6.00 4.52 14.36; N97 2.66 7.50 15.76; H98 3.61 7.06 15.88; N103 5.16 5.99 15.30; H104 5.82 5.93 16.79; W121 2.31 7.68 17.71; F122 0.54 7.08 17.79; F123 6.33 5.90 17.61; F124 2.35 7.65 19.58; F125 4.00 8.48 17.88; F126 2.92 5.92 17.86; F127 1.57 9.41 17.73"}, "notes_on_the_results": {"doubts": ["The path's start lies 0.75 eV above the adsorbed complex. No path up to it was converged, so a higher saddle may lie there. Or a much easier way may start from that complex.", "Another proposed path, which might be lower, came to nothing in DFT. It reacted in another way first.", "This path's product lies 1.6 eV above the lowest that was found in r²SCAN+rVV10, so the rise to it is this path's alone, and the step's may be far lower.", "The single point of the path's end has a force of 0.31 eV/Å, where the run that made its structure had 0.01. That run had no spin, and the single point has moments."]}, "run_times": ["search for the step's paths with the learned potential PET-MAD and D3(BJ) (127 atoms): 8,757 s on 16 vCPUs (AMD EPYC).", "first guesses at the step's saddles with the learned potential PET-MAD and D3(BJ) (127 atoms): 561 s on 16 vCPUs (AMD EPYC).", "searches for saddles and their ends with a learned potential, and not DFT, 3 runs (127 atoms): 25 to 397 s each on one shared H100.", "turning groups about their bonds, with no energies: 2 s on 4 vCPUs (AMD EPYC).", "relaxations with a learned potential, and not DFT, 2 runs (125 to 127 atoms): 28 to 35 s each on one shared H100.", "checks of the proposed structures with the learned potential PET-MAD and D3(BJ), 2 runs (127 atoms): 26 to 668 s each on 8 vCPUs (AMD EPYC, Intel Xeon).", "r²SCAN+rVV10 relaxation in our DFT code, with the learned potential PET-MAD choosing the steps, 5 runs (120 to 127 atoms): 198 to 411 s each on 16 vCPUs (AMD EPYC, Intel Xeon).", "r²SCAN+rVV10 single point in our DFT code, with a search for lower electronic states, 8 runs (120 to 127 atoms): 700 to 5,879 s each on 16 vCPUs (AMD EPYC, Intel Xeon, Intel Xeon 6975P-C, Intel Xeon Platinum 8375C).", "r²SCAN+rVV10 relaxation of a molecule in our DFT code, with the learned potential PET-MAD choosing the steps, 2 runs (2 to 7 atoms): 17 to 19 s each on 8 vCPUs (AMD EPYC).", "r²SCAN+rVV10 single point of a molecule in our DFT code, with a search for lower electronic states, 2 runs (2 to 7 atoms): 19 to 31 s each on 8 vCPUs (AMD EPYC, AMD EPYC 9755).", "r²SCAN+rVV10 search for saddles and their ends in our DFT code, with the learned potential PET-MAD choosing the steps (127 atoms): 15,671 s on 16 vCPUs (AMD EPYC).", "r²SCAN+rVV10 relaxation in our DFT code, with the learned potential PET-MAD choosing the steps, 3 runs (125 to 127 atoms): 691 to 1,526 s each on 32 vCPUs (AMD EPYC, Intel Xeon).", "r²SCAN+rVV10 single point in our DFT code, with a search for lower electronic states, 3 runs (125 to 127 atoms): 483 to 860 s each on 32 vCPUs (AMD EPYC, Intel Xeon).", "search for the lowest product with the learned potential PET-MAD and D3(BJ) (127 atoms): 378 s on 16 vCPUs (AMD EPYC).", "rev-vdW-DF2 single point in our DFT code, with a search for lower electronic states, 2 runs (120 to 125 atoms): 559 to 836 s each on 16 vCPUs (AMD EPYC 9755, Intel Xeon).", "RPBE single point in our DFT code, with a search for lower electronic states, 2 runs (120 to 125 atoms): 509 to 606 s each on 16 vCPUs (AMD EPYC 9755, Intel Xeon).", "rev-vdW-DF2 single point of a molecule in our DFT code, with a search for lower electronic states, 2 runs (2 to 7 atoms): 14 to 16 s each on 8 vCPUs (AMD EPYC, AMD EPYC 9755).", "RPBE single point of a molecule in our DFT code, with a search for lower electronic states, 2 runs (2 to 7 atoms): 11 s each on 8 vCPUs (AMD EPYC, AMD EPYC 9755).", "rev-vdW-DF2 single points on 4 structures in our DFT code, with a search for lower electronic states (127 atoms): 1,076 s on 32 vCPUs (Intel Xeon).", "RPBE single points on 4 structures in our DFT code, with a search for lower electronic states (127 atoms): 987 s on 32 vCPUs (AMD EPYC).", "r²SCAN+rVV10 force constants by finite differences in our DFT code, 2 runs (125 to 127 atoms): 3,670 to 4,463 s each on 32 vCPUs (AMD EPYC).", "r²SCAN+rVV10 force constants by finite differences in our DFT code, 3 runs (120 to 127 atoms): 1,962 to 4,744 s each on 16 vCPUs (AMD EPYC, Intel Xeon, Intel Xeon 6975P-C).", "r²SCAN+rVV10 force constants by finite differences in our DFT code, 2 runs (2 to 7 atoms): 39 to 131 s each on 8 vCPUs (AMD EPYC, AMD EPYC 9755)."]}